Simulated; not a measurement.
{"formula": "CaCu2Ga3", "space_group": "P6/mmm", "property": "orbital make-up of the electronic states", "method": {"name": "r²SCAN, with Löwdin's projections of the states", "program": "our DFT code", "known_error": "In our tests on 61 crystals, our DFT code and VASP agreed within 0.05 eV on a centre and 1 point on a share nine times in ten, but another choice of orbitals often changes a share by 10 to 60% of itself, and typically moves a centre by 0.1 eV, or by 0.3 for an early metal's d and 0.7 for a metal's p."}, "notes": ["Our DFT code projects the states on free atoms' orbitals, made orthogonal by Löwdin's method, and our own script averages over energy, so counts and shares are approximate.", "A shell's centre is the mean energy of the middle 80% of its filled states, over all its element's atoms, and its marks are the means around their 10% and 90% points. Its count includes its share of the bonds, so a formally empty shell has one too.", "Energies are from the Fermi level, and states are counted down to −12 eV, or −17 for Ga 4s and Ga 4p. A shell may have gaps between its marks, so its centre is a mean and needn't be a level. Weight in a distant band can pull a mark far out, and the centre too.", "Densities of states are of both spins, and are converged to about 5%, except beside narrow peaks and in dips. Those at the Fermi level are averaged over about 0.1 eV, so beside a steep edge they take in its tail.", "The rest of the states lies in shells that aren't named, such as most elements' outer s, or in no orbital, as between the atoms. Most metals' empty p shells aren't projected on, so their neighbours' counts and shares take in part of that weight.", "The empty d shell of Ca is projected on for the shares, and not for the counts.", "The d shell of Ca is wide enough to take in part of the neighbours' states, so its weight at the Fermi level can be too high."], "values": {"filled_shells": {"Cu 3d": {"electrons_per_atom": 9.7, "centre_eV": -3.59, "lower_mark_eV": -4.4, "upper_mark_eV": -2.6}, "Ga 4s": {"electrons_per_atom": 1.1, "centre_eV": -6.95, "lower_mark_eV": -10.3, "upper_mark_eV": -2.1}, "Ga 4p": {"electrons_per_atom": 2.7, "centre_eV": -3.52, "lower_mark_eV": -8.3, "upper_mark_eV": -0.7}}, "states_at_the_fermi_level_per_eV_per_atom": 0.24, "mean_states_per_eV_per_atom_in_ranges_from_the_fermi_level": {"−1.5 to 0 eV": 0.37, "−0.3 to 0 eV": 0.25, "0 to 0.3 eV": 0.23, "0 to 1.5 eV": 0.26}, "shares_at_the_fermi_level_percent": {"Ga 4p": 52, "Ca 3d": 18, "Cu 3d": 11, "Ga 4s": 10, "the rest": 8}, "states_at_the_fermi_level_per_eV_per_atom_of_its_element": {"Ca 3d": 0.26, "Cu 3d": 0.079, "Ga 4s": 0.049, "Ga 4p": 0.25}}, "structure": {"cell": {"a": 5.325, "c": 4.042}, "sites": [["Ca", "1a", 0, 0, 0], ["Cu", "2c", "1/3", "2/3", 0], ["Ga", "3g", 0.5, 0, 0.5]], "relaxed_in": "r²SCAN", "starting_structure": "a calculated one from the Alexandria database"}, "ground_state": {"method": "r²SCAN", "program": "our DFT code", "energy_above_hull_meV_per_atom": 18, "magnetic_order": "none"}, "notes_on_the_results": {"notes": ["Within 1.5 eV of the Fermi level the density of states, per eV and atom and averaged over about 0.1 eV, is highest (0.51) at −1.05 eV. Within 1.5 eV of the Fermi level it is lowest (0.20) at +0.40 eV."]}, "run_times": {"this_property": ["Our DFT code, r²SCAN single point with density of states, 2 runs (6 atoms, 576 k-points, 3,136-point k-mesh for the density of states): 22 to 26 s each on 4 vCPUs (AMD EPYC).", "Of these, the runs added for the analysis of the shells (methods run: r²SCAN) used 88 vCPU-seconds.", "Of these, the runs added for the analysis of the Fermi level (methods run: r²SCAN) used 1.7 vCPU-minutes.", "A calculation may also rest on runs that weren't added for it."]}}